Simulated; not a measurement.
{"material": "amorphous Si₈₈B₁₂ oxynitride with 51% N", "family": "silicate glasses and oxynitrides", "design": {"base": "Si", "second": "B", "second_percent": 12, "third": null, "third_percent": 0, "fourth": null, "fourth_percent": 0, "nitrogen": 51}, "nominal_atomic_percent": {"B": 4.71, "N": 30.97, "O": 29.75, "Si": 34.57}, "method": "One cell of this glass, which learned potentials quenched from the melt and DFT then relaxed. One cell's values scatter about the glass's. Springs kept the hot anions from pairing. So fast a quench leaves more disorder than a real glass has, and the composition may really crystallise or unmix. VASP then calculated the cells in r²SCAN+rVV10 at one k-point, without spin. A cell counts as relaxed if no force is over 0.15 eV/Å. A learned potential proposes how the ions follow a strain or a field, and directions in which it slides are pinned. That can leave one cell's modulus a fifth too high. The moduli are Voigt's averages, an upper bound. Neighbours are counted within 1.32 times the cation's usual distance to its three nearest anions, and their means are over the cations. The mean bond length averages each kind of bond's median. The formation energy is from the elements' crystals and molecules, whose runs had their own cutoff and k-meshes, with no correction. The electrons' responses are plain r²SCAN's. The spectrum is of independent electrons on a finer mesh, with the empty bands raised by HSE06's shift. Tauc's line is fitted where α is 30,000 to 200,000 per cm, and no gap is given where it ends well below the cells' lowest transitions. The index is at 633 nm, from ε∞ in a finite field, with that spectrum's dispersion.", "check_against_measurements": {"summary": "Against measurements on dense films and bulk glasses of oxides and oxynitrides, this method's mean error, and its root-mean-square error in a change, were: density 1% low and 5% (45 cases); Young's modulus 18% low and 21% (29 cases); index 1% high and 3% (34 cases); dielectric constant κ 3% low and 37% (76 cases); Tauc gap 13% low and 23% (31 cases, and 1 with no value). Over amorphous materials of all sorts, they were 1% high and 2% for 50 bond lengths, and 1% high and 13% for 53 coordination numbers. No formation energy or thermal conductivity was compared.", "properties": {"density": {"bar": "met", "least_change_taken_as_resolved": "12%"}, "Young's modulus": {"bar": "missed, with an error in a change of 21% (23% among films), against a bar of 11% and 64% for predicting no change", "least_change_taken_as_resolved": "26%"}, "refractive index": {"bar": "missed, with an error in a change of 4.1% among films, against a bar of 3.5% and 19% for predicting no change", "least_change_taken_as_resolved": "7%"}, "dielectric constant κ": {"bar": "missed, with an error in a change of 37% (45% among films), against a bar of 15% and 90% for predicting no change", "least_change_taken_as_resolved": "57%"}, "Tauc gap": {"bar": "missed, with an error in a change of 23%, against a bar of 9% and 39% for predicting no change", "least_change_taken_as_resolved": "26%"}, "mean bond length": {"bar": "missed, with an error in a change of 2.7% among films, against a bar of 2% and 22% for predicting no change", "least_change_taken_as_resolved": "4%"}, "mean coordination number": {"bar": "missed, with an error in a change of 13% (15% among films), against a bar of 10% and 69% for predicting no change", "least_change_taken_as_resolved": "17%"}}}, "caution": "Some of these results are doubtful; see the notes after them.", "atoms_in_the_cell": {"B": 5, "N": 31, "O": 29, "Si": 34}, "density_g_per_cm3": 2.617, "youngs_modulus_gpa": 146.886, "mean_coordination": 3.897, "mean_bond_length_angstrom": 1.671, "formation_energy_ev_per_atom": -1.83, "bulk_modulus_gpa": 102.091, "shear_modulus_gpa": 58.279, "failures": [], "structure_from_the_learned_potential": {"cubic_cell_side_angstrom": 10.67, "positions_angstrom": {"B": [[2.514, 1.502, 3.184], [4.75, 6.702, 10.423], [5.969, 4.249, 8.172], [8.562, 4.619, 5.33], [4.776, 10.15, 9.828]], "N": [[1.858, 4.744, 9.46], [7.916, 0.767, 4.94], [0.228, 5.72, 0.746], [1.086, 8.039, 5.203], [1.876, 8.413, 7.977], [8.022, 9.864, 1.767], [9.141, 8.289, 4.1], [10.263, 1.969, 5.092], [10.085, 8.298, 1.423], [5.172, 0.404, 4.62], [3.735, 2.081, 2.77], [1.477, 8.36, 0.085], [9.091, 4.055, 6.541], [8.313, 3.752, 4.18], [3.467, 1.921, 6.534], [5.659, 6.677, 0.632], [9.777, 5.111, 8.778], [3.656, 9.51, 9.238], [1.217, 5.934, 7.096], [3.415, 6.415, 4.861], [10.394, 0.381, 0.337], [7.876, 0.954, 10.639], [9.344, 9.595, 9.244], [2.349, 0.769, 4.421], [1.185, 1.661, 2.587], [3.359, 4.647, 7.121], [9.168, 1.338, 7.767], [7.592, 7.109, 2.7], [0.822, 3.078, 7.48], [8.158, 6.002, 5.635], [3.664, 6.714, 9.545]], "O": [[9.94, 10.006, 6.133], [2.427, 1.151, 0.318], [4.354, 3.076, 0.457], [6.225, 2.629, 3.282], [6.662, 8.604, 4.833], [4.945, 4.539, 9.064], [7.218, 10.128, 6.816], [4.85, 0.861, 9.831], [8.216, 6.121, 0.22], [3.587, 9.941, 6.442], [5.752, 3.4, 7.087], [5.841, 9.545, 10.463], [6.057, 5.28, 4.191], [1.727, 0.483, 7.902], [5.724, 0.513, 1.846], [9.043, 1.674, 2.559], [4.132, 3.822, 4.884], [10.022, 7.833, 7.106], [0.079, 10.225, 3.737], [4.235, 4.867, 2.565], [0.381, 2.933, 0.219], [6.995, 4.604, 1.833], [7.952, 7.067, 8.138], [7.163, 4.789, 8.317], [3.031, 2.531, 8.96], [2.206, 4.075, 1.51], [1.727, 7.148, 2.614], [10.058, 7.476, 9.658], [1.309, 5.288, 4.631]], "Si": [[0.795, 7.279, 1.298], [0.917, 7.57, 6.875], [8.424, 5.468, 7.502], [4.282, 3.389, 6.434], [3.427, 5.113, 8.808], [8.638, 0.259, 6.469], [3.689, 1.882, 10.261], [7.059, 6.168, 1.366], [9.65, 5.968, 10.242], [8.93, 0.606, 1.345], [8.762, 2.064, 4.153], [7.763, 7.318, 4.499], [10.39, 9.082, 4.841], [6.633, 10.217, 5.217], [6.737, 10.492, 0.77], [0.955, 1.545, 0.9], [0.671, 1.01, 4.112], [1.833, 6.828, 4.18], [6.886, 4.108, 3.346], [2.738, 9.859, 7.812], [2.183, 2.033, 7.679], [1.186, 4.373, 0.322], [9.06, 0.605, 9.387], [5.251, 1.36, 3.147], [0.671, 4.708, 8.184], [9.135, 8.095, 8.413], [8.713, 8.41, 2.432], [10.471, 9.079, 10.575], [3.666, 0.575, 5.479], [10.001, 2.636, 6.747], [2.365, 5.387, 5.947], [3.678, 3.541, 1.855], [4.438, 5.246, 4.127], [2.636, 8.117, 9.512]]}}, "structure_relaxed_by_dft": {"cubic_cell_side_angstrom": 10.657, "positions_angstrom": {"B": [[2.508, 1.506, 3.179], [4.747, 6.692, 10.409], [5.975, 4.23, 8.173], [8.553, 4.617, 5.32], [4.776, 10.134, 9.803]], "N": [[1.855, 4.742, 9.458], [7.908, 0.762, 4.925], [0.217, 5.717, 0.754], [1.084, 8.021, 5.194], [1.863, 8.397, 7.973], [8.008, 9.857, 1.762], [9.121, 8.278, 4.106], [10.249, 1.965, 5.082], [10.067, 8.298, 1.429], [5.163, 0.403, 4.618], [3.73, 2.086, 2.776], [1.468, 8.351, 0.087], [9.103, 4.068, 6.526], [8.303, 3.745, 4.176], [3.474, 1.911, 6.535], [5.629, 6.687, 0.663], [9.768, 5.107, 8.77], [3.65, 9.495, 9.224], [1.214, 5.922, 7.077], [3.419, 6.409, 4.859], [10.382, 0.379, 0.332], [7.862, 0.958, 10.624], [9.327, 9.591, 9.23], [2.342, 0.767, 4.417], [1.182, 1.654, 2.578], [3.359, 4.634, 7.119], [9.157, 1.345, 7.745], [7.585, 7.096, 2.697], [0.826, 3.074, 7.473], [8.134, 5.994, 5.633], [3.657, 6.698, 9.533]], "O": [[9.949, 10.003, 6.127], [2.43, 1.149, 0.318], [4.358, 3.076, 0.462], [6.236, 2.609, 3.269], [6.644, 8.592, 4.828], [4.946, 4.527, 9.061], [7.217, 10.118, 6.808], [4.849, 0.862, 9.802], [8.198, 6.134, 0.223], [3.574, 9.916, 6.432], [5.756, 3.391, 7.079], [5.848, 9.531, 10.435], [6.066, 5.273, 4.177], [1.716, 0.482, 7.883], [5.693, 0.496, 1.843], [9.034, 1.677, 2.547], [4.142, 3.823, 4.88], [9.996, 7.821, 7.096], [0.07, 10.203, 3.72], [4.24, 4.866, 2.564], [0.372, 2.931, 0.211], [6.985, 4.591, 1.817], [7.925, 7.06, 8.134], [7.173, 4.764, 8.327], [3.028, 2.538, 8.952], [2.203, 4.071, 1.513], [1.732, 7.134, 2.606], [10.03, 7.469, 9.649], [1.322, 5.274, 4.614]], "Si": [[0.787, 7.277, 1.303], [0.905, 7.556, 6.867], [8.412, 5.464, 7.495], [4.285, 3.378, 6.429], [3.423, 5.095, 8.806], [8.639, 0.265, 6.448], [3.692, 1.883, 10.248], [7.037, 6.16, 1.362], [9.63, 5.96, 10.234], [8.917, 0.609, 1.335], [8.749, 2.061, 4.143], [7.745, 7.304, 4.493], [10.379, 9.063, 4.835], [6.623, 10.205, 5.209], [6.724, 10.489, 0.767], [0.953, 1.544, 0.894], [0.666, 1.002, 4.099], [1.846, 6.823, 4.172], [6.885, 4.094, 3.331], [2.726, 9.84, 7.804], [2.183, 2.032, 7.67], [1.177, 4.372, 0.329], [9.035, 0.62, 9.363], [5.239, 1.354, 3.141], [0.673, 4.706, 8.176], [9.108, 8.091, 8.405], [8.696, 8.406, 2.436], [10.451, 9.078, 10.564], [3.656, 0.569, 5.473], [9.994, 2.64, 6.731], [2.37, 5.371, 5.942], [3.676, 3.541, 1.857], [4.445, 5.249, 4.125], [2.63, 8.105, 9.506]]}}, "notes_on_the_results": {"known_limit": "Over the 6 cells of amorphous Si₈₈B₁₂ oxynitride with 51% N, 4 of the 28 B atoms have only two neighbours. The learned potential's fast quench often leaves such atoms, so boron's coordination here, and the properties that depend on it, needn't be a real glass's. "}, "run_times": ["melt and quench on the learned potential PET-MAD-S 1.6 (with VASP's single points, to correct its pressure), 6 runs (97 to 102 atoms): 3,672 to 15,979 s each on 4 vCPUs (AMD EPYC, Intel Xeon).", "r²SCAN+rVV10 relaxation in VASP, 6 runs (97 to 102 atoms): 264 to 6,288 s each on 16 vCPUs (AMD EPYC, Intel Xeon).", "r²SCAN response to a field in VASP, 3 runs (97 to 102 atoms): 1,034 to 1,412 s each on 16 vCPUs (AMD EPYC).", "r²SCAN+rVV10 force constants in VASP, 3 runs (97 to 102 atoms): 454 to 587 s each on 16 vCPUs (AMD EPYC).", "r²SCAN+rVV10 elastic constants in VASP, 6 runs (97 to 102 atoms): 550 to 10,022 s each on 16 vCPUs (AMD EPYC, Intel Xeon).", "HSE06 levels in VASP, 4 runs (97 to 102 atoms): 95 to 1,918 s each on 16 vCPUs (AMD EPYC, Intel Xeon).", "r²SCAN optical spectrum in VASP, 4 runs (97 to 102 atoms): 485 to 1,687 s each on 16 vCPUs (AMD EPYC).", "r²SCAN response to a field in VASP, with no result: 289 s on 16 vCPUs (Intel Xeon)."]}